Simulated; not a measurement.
{"material": "CuPd(110) on LaAlO₃(10−10) (rhombohedral perovskite structure)", "family": "metal films on oxides and halides", "design": {"metal": "CuPd(110)", "substrate": "LaAlO3(10-10)"}, "interface": "CuPd(110) on LaAlO₃(10−10) (rhombohedral perovskite structure)", "metal_structure": "caesium chloride", "model": "A clean film on a clean face, at 0 K. It is strained to a common cell with at least six of its atoms to a layer, and never to a smaller one or a multiple of that, even where the two lattices match, so it usually meets the face at many different sites. The work of adhesion is the work to part them, or twice the metal's surface energy if that is less. The contact angle follows from it by the Young–Dupré equation.", "method": "r²SCAN+rVV10 with PAW at 450 eV, in the DFT code. The learned potential PET-MAD searched for the face's reconstruction and the film's placing, and DFT relaxed the lowest that it found, with the ceramic's lower half held and the film's outer layers rigid. There is no dipole correction. Each material's crystal and surface energy, and an insulator's band edges, were calculated once beforehand, and aren't among this design's timed runs.", "check_against_measurements": {"summary": "The work of adhesion was compared with published wetting, mostly read at second hand (Harding 1970, Ogino 1973, Li 1992, Gladkikh 2015, and others). Nearly all is of liquid drops, whose works were divided by 0.78, the median ratio of the liquids' measured tensions to the calculated surface energies. On 46 pairs, changes were 0.73 J/m² off, against 0.84 for predicting none, but changes of substrate alone were no better than predicting none, and Fe, Co and Ni on silica came out about 1 J/m² too low. So the least change is supported only for a change of metal. A single contact angle, fitted to all pairs, does better, at 0.60. Pairs that reacted in the laboratory were left out, though some are allowed here, such as Ti on MgO. The angle was not scored, and the height and the barrier are unchecked. Three pairs that were found later, on Y₂O₃ and BaTiO₃, were missed by 0.4 to 0.6 J/m², and leave those figures nearly as they are. Only 16 of the listed crystals were compared, so the rest are unchecked, as are films of Sb, Bi and compounds.", "properties": {"work of adhesion": {"bar": "missed, with an error in a change of 0.73 J/m² where at most 0.45 was allowed, and 73% of signs right where 80% were needed", "least_change_taken_as_resolved": "0.8 J/m²"}}, "failed": {"a work of adhesion's change between two substrates": "an error in a change of 0.68 J/m², against a bar of 0.45 and 0.60 for predicting no change"}}, "warnings": ["The film is perfectly ordered, and none of its elements is let gather at a face. Its contact angle is only formal."], "work_of_adhesion_J_per_m2": 1.2, "work_to_part_J_per_m2": 1.2, "work_to_part_before_sides_relax_J_per_m2": 1.64, "work_to_part_by_PET_MAD_J_per_m2": 0.82, "given_back_as_sides_relax_J_per_m2": {"film": 0.14, "ceramic": 0.3}, "contact_angle_degrees": 113, "metal_surface_energy_J_per_m2": 1.95, "ceramic_surface_energy_mean_of_both_faces_J_per_m2": 1.86, "first_layer_above_highest_ceramic_atom_angstrom": 1.3, "first_layer_to_nearest_ceramic_atom": {"Cu–O": {"least_angstrom": 1.92, "mean_angstrom": 2.32, "film_atoms": 11, "film_atoms_near_the_least": 7, "near_means_within_angstrom": 0.35}, "Cu–La": {"least_angstrom": 3.01, "mean_angstrom": 3.52, "film_atoms": 11, "film_atoms_near_the_least": 4, "near_means_within_angstrom": 0.35}, "Cu–Al": {"least_angstrom": 2.77, "mean_angstrom": 3.34, "film_atoms": 11, "film_atoms_near_the_least": 4, "near_means_within_angstrom": 0.35}, "Pd–O": {"least_angstrom": 2.27, "mean_angstrom": 2.91, "film_atoms": 11, "film_atoms_near_the_least": 3, "near_means_within_angstrom": 0.35}, "Pd–La": {"least_angstrom": 2.65, "mean_angstrom": 3.36, "film_atoms": 11, "film_atoms_near_the_least": 4, "near_means_within_angstrom": 0.35}, "Pd–Al": {"least_angstrom": 2.81, "mean_angstrom": 3.54, "film_atoms": 11, "film_atoms_near_the_least": 4, "near_means_within_angstrom": 0.35}}, "in_the_top_angstrom_of_a_cell_of_the_bare_face": "2 O and 2 La", "area_angstrom2": 140.0, "film_principal_strains": [0.0575, -0.0325], "angle_as_laid_between_film_shortest_in_plane_bond_and_face_shortest_repeat_degrees": 0.0, "k_mesh": [5, 1, 1], "electron_barrier_with_HSE06_edges_eV": 2.16, "ceramic_HSE06_gap_on_its_mesh_eV": 5.29, "barrier_range_over_the_middle_atoms_eV": 0.56, "barrier_definition": "The bulk's HSE06 conduction edge, lined up on the electrostatic potential at the slab's middle atoms, less the slab's r²SCAN+rVV10 Fermi level. The range is the span of those atoms' line-ups. That span is between single sites of a thin, relaxed slab, and isn't the mean's error. In 173 test designs the innermost atoms alone moved the mean by at most about 0.25 eV.", "bulk_HSE06_and_r2SCAN_edges_seconds_on_16_CPUs": 36, "crystals": ["LaAlO₃ is indexed in R-3c, with a = 5.353 Å, c = 13.077 Å, as DFT relaxed it. It started from the Crystallography Open Database's entry 1521190, which PET-MAD relaxed first.", "CuPd is indexed in Pm-3m, with a = 2.966 Å, as DFT relaxed it. It started from the Crystallography Open Database's entry 9008813, which PET-MAD relaxed first."], "structure_relaxed_by_PET_MAD": {"cell_angstrom": [[-2.028, 4.954, 0.0], [-24.205, -9.908, 0.0], [0.0, 0.0, 28.44]], "elements": ["O", "O", "O", "O", "O", "O", "La", "La", "La", "La", "Al", "Al", "Al", "Al", "O", "O", "O", "O", "O", "O", "O", "O", "O", "O", "O", "O", "La", "La", "La", "La", "Al", "Al", "Al", "Al", "O", "O", "O", "O", "O", "O", "O", "O", "O", "O", "O", "O", "La", "La", "La", "La", "Al", "Al", "Al", "Al", "O", "O", "O", "O", "O", "O", "O", "O", "O", "O", "O", "O", "La", "La", "La", "La", "Al", "Al", "Al", "Al", "O", "O", "O", "O", "O", "O", "O", "O", "O", "O", "O", "O", "La", "La", "La", "La", "Al", "Al", "Al", "Al", "O", "O", "O", "O", "O", "O", "O", "O", "O", "O", "O", "O", "La", "La", "La", "La", "Al", "Al", "Al", "Al", "O", "O", "O", "O", "O", "O", "Pd", "Pd", "Pd", "Pd", "Pd", "Pd", "Pd", "Pd", "Pd", "Pd", "Pd", "Cu", "Cu", "Cu", "Cu", "Cu", "Cu", "Cu", "Cu", "Cu", "Cu", "Cu", "Pd", "Pd", "Pd", "Pd", "Pd", "Pd", "Pd", "Pd", "Pd", "Pd", "Pd", "Cu", "Cu", "Cu", "Cu", "Cu", "Cu", "Cu", "Cu", "Cu", "Cu", "Cu", "Pd", "Pd", "Pd", "Pd", "Pd", "Pd", "Pd", "Pd", "Pd", "Pd", "Pd", "Cu", "Cu", "Cu", "Cu", "Cu", "Cu", "Cu", "Cu", "Cu", "Cu", "Cu", "Pd", "Pd", "Pd", "Pd", "Pd", "Pd", "Pd", "Pd", "Pd", "Pd", "Pd", "Cu", "Cu", "Cu", "Cu", "Cu", "Cu", "Cu", "Cu", "Cu", "Cu", "Cu"], "positions_angstrom": [[-9.143, -3.412, 5.501], [-21.245, -8.366, 5.501], [-4.887, 3.45, 5.5], [-16.99, -1.504, 5.5], [-2.165, 1.704, 6.619], [-14.267, -3.25, 6.619], [-9.204, 1.975, 6.414], [-21.306, -2.979, 6.414], [-1.154, -0.43, 6.414], [-13.257, -5.385, 6.414], [-4.099, -1.662, 6.667], [-16.202, -6.616, 6.667], [-12.167, 0.79, 6.666], [-24.27, -4.164, 6.666], [-8.427, -0.256, 6.62], [-20.53, -5.211, 6.62], [-12.676, -0.862, 6.94], [-24.778, -5.816, 6.94], [-5.618, -0.837, 6.94], [-17.72, -5.791, 6.94], [-6.52, 1.701, 7.312], [-18.623, -3.254, 7.312], [-11.534, -3.302, 7.31], [-23.637, -8.256, 7.31], [-11.018, 1.032, 8.05], [-23.121, -3.922, 8.05], [-4.028, 1.285, 8.011], [-16.13, -3.669, 8.011], [-10.05, -1.262, 8.011], [-22.152, -6.216, 8.011], [-1.026, 2.49, 7.869], [-13.128, -2.465, 7.869], [-7.066, -0.016, 7.87], [-19.168, -4.97, 7.87], [-3.108, -1.03, 8.05], [-15.211, -5.984, 8.05], [-7.554, -1.738, 8.636], [-19.656, -6.692, 8.636], [-2.582, 3.373, 8.636], [-14.684, -1.581, 8.636], [-1.46, 0.888, 8.992], [-13.562, -4.066, 8.992], [-8.498, 0.82, 8.993], [-20.601, -4.134, 8.993], [-5.961, 0.223, 9.473], [-18.064, -4.731, 9.473], [-11.146, -4.558, 9.594], [-23.248, -9.512, 9.594], [-7.12, 2.866, 9.595], [-19.222, -2.089, 9.595], [-10.082, 1.654, 9.596], [-22.185, -3.3, 9.596], [-2.006, -0.817, 9.596], [-14.108, -5.771, 9.596], [-12.173, -1.861, 9.473], [-24.276, -6.816, 9.473], [-4.518, 2.408, 10.194], [-16.621, -2.546, 10.194], [-9.612, -2.408, 10.194], [-21.715, -7.362, 10.194], [-10.583, 0.066, 10.496], [-22.675, -4.899, 10.498], [-3.475, -0.026, 10.524], [-15.576, -4.981, 10.469], [-2.964, 4.353, 11.158], [-15.066, -0.585, 11.134], [-8.01, -0.385, 11.031], [-20.137, -5.367, 11.034], [-1.966, 2.102, 11.023], [-14.076, -2.868, 11.013], [-5.046, 0.847, 11.089], [-17.163, -4.152, 11.046], [-11.106, -1.649, 11.066], [-23.181, -6.609, 11.076], [-7.155, -2.709, 11.16], [-19.229, -7.685, 11.151], [-11.647, -3.346, 11.717], [-23.735, -8.3, 11.682], [-6.647, 1.658, 11.716], [-18.69, -3.268, 11.662], [-5.551, -0.755, 11.999], [-17.663, -5.728, 11.936], [-12.576, -0.852, 11.959], [-24.668, -5.807, 11.997], [-10.05, -1.453, 12.664], [-22.073, -6.443, 12.67], [-3.053, -1.157, 12.743], [-15.172, -6.222, 12.583], [-11.139, 1.203, 12.636], [-23.15, -3.757, 12.735], [-26.23, -4.924, 12.735], [-14.15, -0.025, 12.738], [-6.07, -2.476, 12.753], [-18.128, -7.422, 12.722], [-4.177, 1.508, 12.697], [-16.243, -3.61, 12.669], [-8.65, 0.771, 13.319], [-20.54, -4.207, 13.277], [-1.555, 0.911, 13.243], [-13.686, -4.146, 13.34], [-2.514, 3.376, 13.672], [-14.613, -1.647, 13.554], [-7.542, -1.658, 13.622], [-19.597, -6.646, 13.61], [-6.874, 2.774, 14.148], [-18.812, -2.12, 14.023], [-12.122, -2.07, 14.168], [-24.175, -6.962, 14.133], [-6.036, 0.423, 14.185], [-18.171, -4.51, 14.154], [-9.01, -0.799, 14.017], [-21.064, -5.733, 14.07], [-2.92, 1.692, 14.043], [-15.062, -3.276, 13.982], [-11.017, -4.342, 14.127], [-23.133, -9.15, 14.114], [-3.678, 0.359, 14.931], [-16.016, -3.819, 15.326], [-10.305, -0.858, 15.177], [-22.598, -5.129, 14.748], [-16.2, 0.111, 16.774], [-39.078, -7.228, 16.764], [-21.437, -0.148, 16.674], [-20.038, 2.44, 16.661], [-23.142, -2.281, 16.471], [-27.471, -3.707, 16.692], [-25.943, -1.431, 16.808], [-29.028, -6.225, 16.696], [-33.932, -6.658, 16.69], [-32.462, -4.311, 16.836], [-35.447, -9.425, 16.763], [-18.829, -0.064, 16.807], [-17.443, 2.569, 16.71], [-24.058, 0.3, 16.517], [-20.564, -2.62, 16.684], [-24.984, -4.125, 16.163], [-29.996, -3.676, 16.671], [-26.486, -6.24, 16.59], [-31.45, -6.977, 16.185], [-36.473, -7.021, 16.753], [-34.967, -4.181, 16.679], [-37.906, -9.621, 16.22], [-17.988, 1.187, 18.834], [-14.488, -1.0, 18.641], [-22.967, 0.719, 18.771], [-19.494, -1.483, 18.77], [-24.401, -1.921, 18.85], [-29.346, -2.428, 18.742], [-25.789, -4.783, 18.664], [-30.774, -5.251, 18.724], [-35.763, -5.543, 18.774], [-32.215, -7.795, 18.694], [-37.218, -8.426, 18.674], [-16.983, -1.335, 18.743], [-15.519, 1.43, 18.848], [-21.945, -1.776, 18.724], [-20.473, 1.008, 18.762], [-23.401, -4.303, 18.566], [-28.308, -4.901, 18.79], [-26.876, -2.359, 18.852], [-31.769, -2.733, 18.734], [-34.74, -8.001, 18.749], [-33.3, -5.403, 18.869], [-38.209, -5.917, 18.789], [-16.232, 0.034, 20.843], [-38.974, -7.172, 20.843], [-21.186, -0.416, 20.843], [-19.723, 2.286, 20.843], [-22.649, -3.118, 20.843], [-27.603, -3.569, 20.843], [-26.14, -0.867, 20.843], [-29.066, -6.271, 20.843], [-34.02, -6.722, 20.843], [-32.557, -4.019, 20.843], [-35.483, -9.424, 20.843], [-18.709, -0.191, 20.843], [-17.246, 2.511, 20.843], [-23.663, -0.641, 20.843], [-20.172, -2.893, 20.843], [-25.126, -3.344, 20.843], [-30.08, -3.794, 20.843], [-26.589, -6.046, 20.843], [-31.543, -6.496, 20.843], [-36.497, -6.947, 20.843], [-35.034, -4.244, 20.843], [-37.96, -9.649, 20.843], [-17.977, 1.16, 22.94], [-14.486, -1.092, 22.94], [-22.931, 0.71, 22.94], [-19.44, -1.542, 22.94], [-24.394, -1.993, 22.94], [-29.348, -2.443, 22.94], [-25.857, -4.695, 22.94], [-30.811, -5.145, 22.94], [-35.765, -5.596, 22.94], [-32.274, -7.848, 22.94], [-37.228, -8.298, 22.94], [-16.963, -1.317, 22.94], [-15.5, 1.385, 22.94], [-21.917, -1.767, 22.94], [-20.454, 0.935, 22.94], [-23.38, -4.47, 22.94], [-28.334, -4.92, 22.94], [-26.871, -2.218, 22.94], [-31.825, -2.668, 22.94], [-34.751, -8.073, 22.94], [-33.288, -5.37, 22.94], [-38.242, -5.821, 22.94]]}, "structure_relaxed_by_DFT": {"cell_angstrom": [[-2.028, 4.954, 0.0], [-24.205, -9.908, 0.0], [0.0, 0.0, 28.44]], "elements": ["O", "O", "O", "O", "O", "O", "La", "La", "La", "La", "Al", "Al", "Al", "Al", "O", "O", "O", "O", "O", "O", "O", "O", "O", "O", "O", "O", "La", "La", "La", "La", "Al", "Al", "Al", "Al", "O", "O", "O", "O", "O", "O", "O", "O", "O", "O", "O", "O", "La", "La", "La", "La", "Al", "Al", "Al", "Al", "O", "O", "O", "O", "O", "O", "O", "O", "O", "O", "O", "O", "La", "La", "La", "La", "Al", "Al", "Al", "Al", "O", "O", "O", "O", "O", "O", "O", "O", "O", "O", "O", "O", "La", "La", "La", "La", "Al", "Al", "Al", "Al", "O", "O", "O", "O", "O", "O", "O", "O", "O", "O", "O", "O", "La", "La", "La", "La", "Al", "Al", "Al", "Al", "O", "O", "O", "O", "O", "O", "Pd", "Pd", "Pd", "Pd", "Pd", "Pd", "Pd", "Pd", "Pd", "Pd", "Pd", "Cu", "Cu", "Cu", "Cu", "Cu", "Cu", "Cu", "Cu", "Cu", "Cu", "Cu", "Pd", "Pd", "Pd", "Pd", "Pd", "Pd", "Pd", "Pd", "Pd", "Pd", "Pd", "Cu", "Cu", "Cu", "Cu", "Cu", "Cu", "Cu", "Cu", "Cu", "Cu", "Cu", "Pd", "Pd", "Pd", "Pd", "Pd", "Pd", "Pd", "Pd", "Pd", "Pd", "Pd", "Cu", "Cu", "Cu", "Cu", "Cu", "Cu", "Cu", "Cu", "Cu", "Cu", "Cu", "Pd", "Pd", "Pd", "Pd", "Pd", "Pd", "Pd", "Pd", "Pd", "Pd", "Pd", "Cu", "Cu", "Cu", "Cu", "Cu", "Cu", "Cu", "Cu", "Cu", "Cu", "Cu"], "positions_angstrom": [[-9.143, -3.412, 5.501], [-21.245, -8.366, 5.501], [-4.887, 3.45, 5.5], [-16.99, -1.504, 5.5], [-2.165, 1.704, 6.619], [-14.267, -3.25, 6.619], [-9.204, 1.975, 6.414], [-21.306, -2.979, 6.414], [-1.154, -0.43, 6.414], [-13.257, -5.385, 6.414], [-4.099, -1.662, 6.667], [-16.202, -6.616, 6.667], [-12.167, 0.79, 6.666], [-24.27, -4.164, 6.666], [-8.427, -0.256, 6.62], [-20.53, -5.211, 6.62], [-12.676, -0.862, 6.94], [-24.778, -5.816, 6.94], [-5.618, -0.837, 6.94], [-17.72, -5.791, 6.94], [-6.52, 1.701, 7.312], [-18.623, -3.254, 7.312], [-11.534, -3.302, 7.31], [-23.637, -8.256, 7.31], [-11.018, 1.032, 8.05], [-23.121, -3.922, 8.05], [-4.028, 1.285, 8.011], [-16.13, -3.669, 8.011], [-10.05, -1.262, 8.011], [-22.152, -6.216, 8.011], [-1.026, 2.49, 7.869], [-13.128, -2.465, 7.869], [-7.066, -0.016, 7.87], [-19.168, -4.97, 7.87], [-3.108, -1.03, 8.05], [-15.211, -5.984, 8.05], [-7.554, -1.738, 8.636], [-19.656, -6.692, 8.636], [-2.582, 3.373, 8.636], [-14.684, -1.581, 8.636], [-1.46, 0.888, 8.992], [-13.562, -4.066, 8.992], [-8.498, 0.82, 8.993], [-20.601, -4.134, 8.993], [-5.961, 0.223, 9.473], [-18.064, -4.731, 9.473], [-11.146, -4.558, 9.594], [-23.248, -9.512, 9.594], [-7.12, 2.866, 9.595], [-19.222, -2.089, 9.595], [-10.082, 1.654, 9.596], [-22.185, -3.3, 9.596], [-2.006, -0.817, 9.596], [-14.108, -5.771, 9.596], [-12.173, -1.861, 9.473], [-24.276, -6.816, 9.473], [-4.518, 2.408, 10.194], [-16.621, -2.546, 10.194], [-9.612, -2.408, 10.194], [-21.715, -7.362, 10.194], [-10.58, 0.067, 10.507], [-22.675, -4.897, 10.504], [-3.473, -0.027, 10.531], [-15.574, -4.981, 10.475], [-2.959, 4.348, 11.155], [-15.063, -0.593, 11.131], [-8.025, -0.394, 11.046], [-20.144, -5.371, 11.049], [-1.977, 2.1, 11.037], [-14.08, -2.871, 11.025], [-5.049, 0.846, 11.09], [-17.166, -4.15, 11.048], [-11.107, -1.654, 11.071], [-23.184, -6.611, 11.077], [-7.149, -2.7, 11.156], [-19.231, -7.678, 11.15], [-11.654, -3.354, 11.695], [-23.742, -8.302, 11.676], [-6.647, 1.66, 11.712], [-18.697, -3.268, 11.655], [-5.551, -0.754, 11.998], [-17.664, -5.724, 11.936], [-12.575, -0.862, 11.96], [-24.664, -5.805, 11.998], [-10.044, -1.47, 12.67], [-22.066, -6.447, 12.671], [-3.051, -1.159, 12.753], [-15.164, -6.209, 12.594], [-11.14, 1.189, 12.668], [-23.145, -3.756, 12.742], [-26.225, -4.926, 12.735], [-14.141, -0.022, 12.735], [-6.07, -2.475, 12.75], [-18.126, -7.416, 12.721], [-4.173, 1.512, 12.699], [-16.252, -3.606, 12.672], [-8.653, 0.766, 13.306], [-20.551, -4.202, 13.275], [-1.56, 0.897, 13.239], [-13.695, -4.146, 13.317], [-2.506, 3.367, 13.66], [-14.618, -1.647, 13.547], [-7.543, -1.656, 13.616], [-19.59, -6.63, 13.606], [-6.873, 2.771, 14.145], [-18.805, -2.126, 14.016], [-12.124, -2.087, 14.186], [-24.177, -6.963, 14.138], [-6.036, 0.419, 14.186], [-18.178, -4.506, 14.157], [-9.012, -0.801, 14.021], [-21.068, -5.731, 14.078], [-2.915, 1.687, 14.044], [-15.064, -3.274, 13.973], [-11.016, -4.319, 14.102], [-23.136, -9.142, 14.11], [-3.685, 0.355, 14.922], [-15.998, -3.842, 15.318], [-10.34, -0.803, 15.147], [-22.611, -5.124, 14.736], [-16.246, 0.084, 16.737], [-39.088, -7.259, 16.759], [-21.454, -0.152, 16.654], [-20.055, 2.458, 16.646], [-23.162, -2.291, 16.44], [-27.48, -3.697, 16.674], [-25.943, -1.411, 16.788], [-29.041, -6.203, 16.651], [-33.947, -6.697, 16.666], [-32.458, -4.332, 16.826], [-35.44, -9.353, 16.73], [-18.86, -0.045, 16.805], [-17.457, 2.566, 16.68], [-24.058, 0.297, 16.503], [-20.575, -2.63, 16.69], [-25.002, -4.129, 16.165], [-30.0, -3.651, 16.646], [-26.498, -6.226, 16.591], [-31.456, -7.01, 16.202], [-36.493, -6.967, 16.729], [-34.957, -4.211, 16.677], [-37.92, -9.68, 16.357], [-17.986, 1.196, 18.805], [-14.501, -1.022, 18.619], [-22.966, 0.717, 18.755], [-19.503, -1.474, 18.751], [-24.401, -1.917, 18.83], [-29.337, -2.443, 18.72], [-25.783, -4.783, 18.642], [-30.764, -5.227, 18.708], [-35.765, -5.558, 18.75], [-32.203, -7.811, 18.67], [-37.215, -8.367, 18.671], [-16.994, -1.331, 18.731], [-15.511, 1.386, 18.818], [-21.948, -1.787, 18.697], [-20.479, 1.023, 18.731], [-23.4, -4.287, 18.537], [-28.292, -4.93, 18.761], [-26.873, -2.353, 18.822], [-31.765, -2.701, 18.692], [-34.725, -8.017, 18.749], [-33.298, -5.429, 18.837], [-38.233, -5.856, 18.74], [-16.228, 0.034, 20.804], [-38.97, -7.172, 20.804], [-21.182, -0.417, 20.804], [-19.719, 2.286, 20.804], [-22.645, -3.119, 20.804], [-27.599, -3.569, 20.804], [-26.136, -0.867, 20.804], [-29.062, -6.272, 20.804], [-34.016, -6.722, 20.804], [-32.553, -4.02, 20.804], [-35.479, -9.424, 20.804], [-18.705, -0.191, 20.804], [-17.242, 2.511, 20.804], [-23.659, -0.642, 20.804], [-20.168, -2.894, 20.804], [-25.122, -3.344, 20.804], [-30.076, -3.794, 20.804], [-26.585, -6.046, 20.804], [-31.539, -6.497, 20.804], [-36.493, -6.947, 20.804], [-35.03, -4.245, 20.804], [-37.956, -9.649, 20.804], [-17.974, 1.16, 22.902], [-14.483, -1.092, 22.902], [-22.928, 0.709, 22.902], [-19.437, -1.543, 22.902], [-24.391, -1.993, 22.902], [-29.344, -2.443, 22.902], [-25.854, -4.695, 22.902], [-30.808, -5.146, 22.902], [-35.762, -5.596, 22.902], [-32.27, -7.848, 22.902], [-37.224, -8.298, 22.902], [-16.96, -1.317, 22.902], [-15.497, 1.385, 22.902], [-21.914, -1.768, 22.902], [-20.451, 0.935, 22.902], [-23.377, -4.47, 22.902], [-28.33, -4.92, 22.902], [-26.868, -2.218, 22.902], [-31.822, -2.668, 22.902], [-34.748, -8.073, 22.902], [-33.284, -5.371, 22.902], [-38.238, -5.821, 22.902]]}, "run_times": ["search of a film's placings with PET-MAD (208 atoms): 361 s on 16 vCPUs (AMD EPYC).", "r²SCAN+rVV10 relaxation of a slab, 5 runs (88 to 208 atoms): 89 to 920 s each on 16 vCPUs (AMD EPYC, Intel Xeon).", "r²SCAN+rVV10 levels of a slab (208 atoms): 267 s on 16 vCPUs (AMD EPYC)."]}